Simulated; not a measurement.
{"formula": "Ba2BiInO6", "space_group": "Fm-3m", "property": "surface energy and work function", "of": {"face": "(1 1 0)", "termination": "half a plane of O, with Ba2BiInO2 at 1.50 Å beneath it as cut"}, "method": {"name": "r²SCAN on a slab", "program": "dft", "known_error": "In our r²SCAN tests, work functions were 0.2 eV too low on average and up to 0.7 (37 faces of 16 crystals), and five elements' mean surface energies within 21% of measurement; compounds' are untested."}, "notes": ["The surface stress is rough: in our test on one face of a metal, it went from 0.8 to 1.9 N/m with the mesh and the thickness.", "The cut leaves half of one plane on each side, and a face that ends in a whole plane can have very different values.", "The cut breaks 23.7 Ba–O (2.99 Å), 3.9 Bi–O (2.09 Å) and 3.9 In–O (2.14 Å) bonds per nm², for the two new faces together.", "The slab is bare and stoichiometric. A learned potential (PET-OMat) chose its cut and starting positions, from which r²SCAN relaxed it, with its middle held. A reconstruction may have been missed, and no other thickness was tried.", "The values leave out spin–orbit coupling.", "The remaining notes are on the crystal's structure and ground state.", "The ground state's two gaps alone don't show whether spin–orbit coupling has inverted the bands.", "The gap of an oxide of Zn, Cd, In or tetravalent Sn in r²SCAN is often half the real one."], "caution": "Some of these results are doubtful; see the notes after them.", "values": {"surface_energy_J_per_m2": 1.2, "work_function_eV": null, "tensile_surface_stress_averaged_over_directions_N_per_m": 0.1, "outer_atoms_move_out_from_slab_middle_A": {"O": -0.36}}, "structure": {"cell": {"a": 8.463}, "sites": [["Ba", "8c", 0.25, 0.25, 0.25], ["Bi", "4a", 0, 0, 0], ["In", "4b", 0.5, 0.5, 0.5], ["O", "24e", 0.247, 0, 0]], "relaxed_in": "r²SCAN", "starting_structure": "a calculated one from the Materials Cloud three-dimensional crystals database, as copied in the data set Massive Atomic Diversity", "slab": {"atoms": 40, "thickness_A": 12.0, "surface_cell": {"a": 5.98, "b": 8.46, "gamma": 90.0}}}, "ground_state": {"method": "r²SCAN", "program": "dft", "energy_above_hull_meV_per_atom": 0, "magnetic_order": "none"}, "notes_on_the_results": {"notes": ["The crystal has next to no gap, but the slab has one of 0.22 eV, and its Fermi level is taken at the middle of that. So its levels are unreliable, and aren't given as values."]}, "run_times": {"this_property": ["The learned potential PET-OMat, first guess at the structure, which DFT may not use (10 atoms): 12 s on 4 vCPUs (Intel Xeon).", "The learned potential PET-OMat, screening and relaxations of candidate slabs, 3 runs (at most 112 atoms): from 87 s (1 face) to 5.8 min (8 faces) on 16 vCPUs, summing to 11 min.", "r²SCAN relaxation in a fixed cell, 4 runs (cell with vacuum): from 23 s (30 atoms, 49 k-points, 5 steps) to 1.8 min (60 atoms, 28 k-points, 7 steps) on 16 vCPUs (AMD EPYC), summing to 4.4 min.", "r²SCAN single point, 5 runs: from 34 s (30 atoms, 100 k-points, cell with vacuum) to 1.9 min (60 atoms, 60 k-points, cell with vacuum) on 16 vCPUs (AMD EPYC), summing to 6.4 min.", "r²SCAN single point, 2 runs (10 atoms): 1.8 min (1,600 k-points) and 3.0 min (1,540 k-points) on 4 vCPUs (AMD EPYC).", "r²SCAN single point with band energies (40 atoms, 70 k-points, bands at 22 k-points, cell with vacuum): 85 s on 16 vCPUs (Intel Xeon).", "Together these used 6.5 vCPU-hours.", "These runs were for 4 cuts of its faces together."]}}